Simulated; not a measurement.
{"formula": "SrZnTeO5", "space_group": "C2/c", "property": "Seebeck coefficient against doping and temperature", "of": {"carriers": "electrons"}, "method": {"name": "Boltzmann equation at a constant relaxation time, on HSE06's bands with spin–orbit coupling, as our own script fitted them to its levels and r²SCAN's", "program": "The DFT code and BoltzTraP2 26.3.1", "known_error": "In our only tests with gaps over 1 eV in r²SCAN, on three oxides and TiCoSb, whose gaps reach 2.2 eV, it fell short of all 14 measured coefficients, typically by a third."}, "notes": ["BoltzTraP2 interpolated the bands from 261 k-points that symmetry leaves distinct, and misses further points near the edges by about 2 meV.", "Each mass is that of one parabolic band with as many electrons and the same conductivity or Seebeck coefficient.", "The values without an axis are for grains of all orientations side by side. In so low a symmetry the axes are the conductivity's principal ones, which are found anew at each doping and temperature.", "While one sign of carrier conducts, the coefficient depends on how the relaxation time changes with energy, and not on its length. The second set of values has scattering in proportion to the density of states, which in doped crystals missed measurements by more, nearly always falling short, and sometimes had the wrong sign.", "The highest power factor is sought among the dopings of 10¹⁷ to 10²¹ per cm³ that give the coefficient the carriers' own sign, and leave the Fermi level within 0.5 eV of the gap.", "Doping only moves the Fermi level in the static crystal's bands, which is crude at 10²¹ per cm³. Phonon drag and polarons are left out, and whether the crystal can be so doped or so heated isn't calculated.", "The remaining notes are on the crystal's structure and ground state.", "The gap of an oxide of Zn, Cd, In or tetravalent Sn in r²SCAN is often half the real one."], "caution": "Some of these results are doubtful; see the notes after them.", "values": {"net_doping_per_cm3": [1e+18, 1e+19, 1e+20, 1e+21], "seebeck_coefficient_microvolt_per_K": {"300 K": [-366, -179, -53, null], "600 K": [-456, -262, -100, null], "900 K": [-511, -315, -138, null]}, "seebeck_coefficient_with_scattering_by_density_of_states_microvolt_per_K": {"300 K": [-316, -137, -31, null], "600 K": [-406, -214, -63, null], "900 K": [-458, -263, -93, null]}, "seebeck_coefficient_by_axis_microvolt_per_K": {"best conducting": {"300 K": [-365, -179, -53, null], "600 K": [-456, -262, -100, null], "900 K": [-510, -315, -138, null]}, "second": {"300 K": [-365, -179, -52, null], "600 K": [-456, -262, -99, null], "900 K": [-510, -314, -137, null]}, "third": {"300 K": [-366, -179, -53, null], "600 K": [-457, -263, -100, null], "900 K": [-511, -316, -139, null]}}, "conductivity_over_relaxation_time_1e18_per_ohm_m_s": {"300 K": [0.074, 0.74, 6.8, null], "600 K": [0.071, 0.71, 6.6, null], "900 K": [0.069, 0.68, 6.5, null]}, "conductivity_over_relaxation_time_by_axis_1e18_per_ohm_m_s": {"best conducting": {"300 K": [0.077, 0.76, 7.0, null], "600 K": [0.073, 0.73, 6.8, null], "900 K": [0.07, 0.7, 6.6, null]}, "second": {"300 K": [0.077, 0.76, 7.0, null], "600 K": [0.073, 0.73, 6.8, null], "900 K": [0.07, 0.7, 6.6, null]}, "third": {"300 K": [0.07, 0.69, 6.4, null], "600 K": [0.067, 0.67, 6.3, null], "900 K": [0.065, 0.64, 6.1, null]}}, "fermi_level_above_the_conduction_band_bottom_eV": {"300 K": [-0.04, 0.03, 0.2, null], "600 K": [-0.14, -0.02, 0.19, null], "900 K": [-0.27, -0.08, 0.17, null]}, "conductivity_mass_in_electron_masses": {"300 K": [0.38, 0.38, 0.42, null], "600 K": [0.39, 0.4, 0.42, null], "900 K": [0.41, 0.41, 0.44, null]}, "seebeck_mass_in_electron_masses": {"300 K": [0.37, 0.37, 0.38, null], "600 K": [0.37, 0.38, 0.39, null], "900 K": [0.38, 0.38, 0.39, null]}, "highest_power_factor_over_relaxation_time_1e10_W_per_m_K2_s": {"300 K": 2.5, "600 K": 6.9, "900 K": 12}, "doping_at_that_power_factor_per_cm3": {"300 K": 2e+19, "600 K": 6e+19, "900 K": 1e+20}, "seebeck_coefficient_at_that_power_factor_microvolt_per_K": {"300 K": -131, "600 K": -134, "900 K": -136}, "gap_of_these_bands_eV": 3.66}, "structure": {"cell": {"a": 6.773, "b": 9.397, "c": 7.418, "beta": 113.18}, "sites": [["Sr", "4e", 0, 0.334, 0.25], ["Zn", "4e", 0, 0.6911, 0.25], ["Te", "4a", 0, 0, 0], ["O", "4e", 0, 0.0655, 0.25], ["O", "8f", 0.094, 0.1902, 0.586], ["O", "8f", 0.206, 0.4464, 0.9222]], "relaxed_in": "r²SCAN", "starting_structure": "a calculated one from the Alexandria database"}, "ground_state": {"method": "r²SCAN", "program": "dft", "energy_above_hull_meV_per_atom": 5, "magnetic_order": "none"}, "notes_on_the_results": {"notes": ["The bands are r²SCAN's, corrected by a fit to HSE06's own levels at 40 k-points. Near the edges the fit misses a point that is left out of it by about 3 meV, on average.", "The bands have a gap of 3.66 eV, against a gap of 2.50 eV in r²SCAN with spin–orbit coupling.", "Within 0.3 eV of their bottom, the conduction bands have minima at Γ (one valley).", "A null Seebeck coefficient at one doping is where the Fermi level would lie over 0.5 eV beyond the gap, which wasn't calculated."]}, "run_times": {"this_property": ["r²SCAN+SOC single point with band energies, 6 runs (16 atoms, 45 k-points): from 12 s (bands at 10 k-points) to 38 s (bands at 90 k-points) on 16 vCPUs (AMD EPYC), summing to 2.4 min.", "Gaussian-process model of a hybrid's correction to the bands, 3 runs: 2 s each on 4 vCPUs (AMD EPYC), summing to 6 s.", "HSE06+SOC single point with band energies, 3 runs (16 atoms, 3×3×3 k-mesh, light settings): from 93 s to 1.8 min (both of those: bands at 9 k-points) on 16 vCPUs (AMD EPYC), summing to 5.1 min.", "BoltzTraP2, band interpolation and Boltzmann transport (16 atoms, 12 bands, 261 irreducible k-points): 7 s on 4 vCPUs (AMD EPYC).", "BoltzTraP2, band interpolation and search for valleys (16 atoms, 12 bands, 261 irreducible k-points): 4 s on 4 vCPUs (AMD EPYC).", "Together these used 2.0 vCPU-hours."]}}